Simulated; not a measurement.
{"formula": "SrMoN3", "space_group": "P1", "property": "lattice thermal conductivity", "of": {"temperature_K": 300}, "method": {"name": "the phonons' Boltzmann equation with three-phonon, four-phonon and isotope scattering, and wave-like tunnelling between branches, on forces from r²SCAN", "program": "The DFT code, phono3py 4.13 and FourPhonon 1.3, with our own scripts for the force constants", "known_error": "In our test of r²SCAN near 300 K on 44 crystals that are bonded in three dimensions, it lay typically 13% above single crystals' measured values and 50% above polycrystals', and one in ten was off by a factor of 2."}, "notes": ["The crystal is taken as perfectly ordered, and any mixing of its elements on one kind of site, as in a solid solution, would usually lower the conductivity, and greatly if their masses differ widely.", "The conductivity is a mean over directions, for the perfect lattice as it is at 0 K, whether or not that survives to this temperature.", "The force constants were fitted to the forces in 296 randomly displaced supercells, with Born charges found by perturbation theory with r²SCAN.", "The strongest bonds set the cubic forces' share, which says little of a loosely held atom.", "The carriers' medians are weighted by the heat that each mode carries, and that of the free path needn't be the product of the other two. These medians follow whichever modes still carry the heat, so more scattering can raise them.", "Branches are counted from the lowest at each wavevector.", "The phonons' mesh has 945 wavevectors, and a listed mode's share of the heat is that of all its equivalent wavevectors together. The modes nearest Γ also stand for the longer waves that the mesh misses, so their shares, and those of the lowest frequencies, depend on the mesh.", "Tunnelling between branches is in the conductivity, and is left out of the shares of the heat and of the medians.", "An element's sites are numbered in the order in which the structure lists them.", "Wavevectors q are in the reciprocal axes of the conventional cell."], "caution": "The crystal's structure or ground state is in some doubt; see the notes after the results.", "values": {"conductivity_W_per_m_K": 5.2, "conductivity_by_axis_W_per_m_K": {"a": 6.5, "b": 4.3, "c": 4.1}, "principal_conductivities_W_per_m_K": [3.7, 5.1, 6.8], "isotopically_pure_conductivity_W_per_m_K": 5.3, "conductivity_in_100_nm_grains_W_per_m_K": 3.6, "conductivity_by_axis_within_one_100_nm_grain_W_per_m_K": {"a": 4.7, "b": 2.9, "c": 2.8}, "frequency_below_which_heat_is_carried_in_100_nm_grains_cm-1": {"50%": 80, "90%": 188}, "percent_of_heat_by_the_lowest_three_branches_in_100_nm_grains": 63, "lattice_thermal_diffusivity_mm2_per_s": 2.4, "isochoric_heat_capacity_MJ_per_m3_K": 2.16, "heat_carriers": {"median_free_path_nm": 30, "median_speed_km_per_s": 3.0, "median_lifetime_ps": 9.2, "percent_of_heat_capacity_that_carries_half_the_heat": 1.0}, "frequency_below_which_heat_is_carried_cm-1": {"50%": 62, "90%": 163}, "percent_of_heat_by_frequency_cm-1": {"0 to 25": 8, "25 to 50": 29, "50 to 75": 23, "75 to 100": 13, "100 to 125": 8, "125 to 150": 7, "150 to 175": 4, "175 to 200": 3, "200 to 225": 1, "over 225": 5}, "percent_of_heat_by_branch": {"1": 24, "2": 26, "3": 23, "4": 5, "5": 4, "6": 4, "7 to 30": 15}, "modes_that_carry_the_most_heat": [{"branch": 3, "at": "q = (1/15, 0, 0)", "equivalent_wavevectors": 2, "frequency_cm-1": 41, "speed_km_per_s": 6.4, "lifetime_ps": 47, "percent_of_heat": 4.0}, {"branch": 3, "at": "q = (0, 1/9, 0)", "equivalent_wavevectors": 2, "frequency_cm-1": 39, "speed_km_per_s": 6.2, "lifetime_ps": 31, "percent_of_heat": 2.4}, {"branch": 3, "at": "q = (0, 1/9, −1/7)", "equivalent_wavevectors": 2, "frequency_cm-1": 41, "speed_km_per_s": 5.1, "lifetime_ps": 32, "percent_of_heat": 2.0}, {"branch": 1, "at": "q = (0, 1/9, 0)", "equivalent_wavevectors": 2, "frequency_cm-1": 16, "speed_km_per_s": 3.5, "lifetime_ps": 80, "percent_of_heat": 2.0}, {"branch": 3, "at": "q = (0, 0, 1/7)", "equivalent_wavevectors": 2, "frequency_cm-1": 50, "speed_km_per_s": 6.3, "lifetime_ps": 16, "percent_of_heat": 1.6}, {"branch": 2, "at": "q = (1/15, 0, 0)", "equivalent_wavevectors": 2, "frequency_cm-1": 24, "speed_km_per_s": 3.5, "lifetime_ps": 60, "percent_of_heat": 1.5}, {"branch": 2, "at": "q = (0, 0, 1/7)", "equivalent_wavevectors": 2, "frequency_cm-1": 27, "speed_km_per_s": 3.5, "lifetime_ps": 47, "percent_of_heat": 1.5}, {"branch": 2, "at": "q = (1/15, 0, −1/7)", "equivalent_wavevectors": 2, "frequency_cm-1": 36, "speed_km_per_s": 3.8, "lifetime_ps": 36, "percent_of_heat": 1.1}], "heat_capacity_weighted_anharmonic_linewidth_percent_of_frequency": 1.6, "cubic_forces_at_classical_thermal_displacements_percent_of_harmonic": 15, "four_phonon_percent_of_heat_carrying_phonons_scattering": 9, "tunnelling_percent_of_conductivity": 3}, "structure": {"cell": {"a": 3.665, "b": 6.319, "c": 6.616, "alpha": 109.94, "beta": 96.42, "gamma": 90.7}, "sites": [["Sr", "1a", 0, 0, 0], ["Sr", "1a", 0.0637, 0.5366, 0.4672], ["Mo", "1a", 0.4763, 0.5125, 0.984], ["Mo", "1a", 0.5392, 0.037, 0.4802], ["N", "1a", 0.0642, 0.1056, 0.4229], ["N", "1a", 0.5127, 0.337, 0.1422], ["N", "1a", 0.5221, 0.8096, 0.1673], ["N", "1a", 0.5531, 0.8701, 0.6455], ["N", "1a", 0.6517, 0.3822, 0.6819], ["N", "1a", 0.9462, 0.4907, 0.8427]], "relaxed_in": "r²SCAN", "starting_structure": "a calculated one from the Alexandria database"}, "ground_state": {"method": "r²SCAN", "program": "dft", "energy_above_hull_meV_per_atom": 54, "magnetic_order": "none"}, "notes_on_the_results": {"notes": ["The direction of the lowest principal value lies 29° from c.", "The conductivity would be 10% higher without four-phonon scattering, and 2% lower in the relaxation-time approximation.", "Our own correction for the longest sound waves, which phono3py's mesh samples poorly, gives 13% of the conductivity.", "The grains' walls are taken to scatter every phonon. The conductivity in grains includes 0.17 W/(m K) of tunnelling, which was calculated again with the walls' scattering added to the modes' widths. The values by axis within one grain include tunnelling.", "Tunnelling isn't calculated again for the mean values without four-phonon scattering and with one isotope of each element, but is held at 0.17 W/(m K).", "By the fitted force constants, the lowest optical mode at Γ is 78 cm⁻¹, with 68% of its kinetic energy on Sr (42% on Sr1 and 26% on Sr2), 19% on N and 13% on Mo (11% on Mo2); and the lowest mode of the waves that double the cell, at q = (0, 0, 1/2), is 52 cm⁻¹, with 53% of its kinetic energy on Sr (47% on Sr1), 30% on Mo (16% on Mo1 and 14% on Mo2) and 16% on N. A mode can be low because its atoms are heavy, so these shares needn't show which atom is held most loosely.", "A separate calculation of its harmonic spectrum, by frozen waves, found no imaginary mode at its own wavevectors.", "The remaining notes are on the crystal's structure and ground state.", "Learned potentials relaxed some other structures of this formula and put them higher, and DFT didn't calculate them, so one may still be lower.", "At its size, the gap in r²SCAN is typically 20 to 40% too narrow, by our tests, and can be under half the real one."]}, "run_times": {"this_property": ["Drawing of randomly displaced supercells: 3 s on 4 vCPUs (AMD EPYC).", "r²SCAN single point, 154 runs: from 4 s (50 atoms, 2×2×2 k-mesh) to 46 s (50 atoms, 32 k-points) on 16 vCPUs, summing to 33 min.", "r²SCAN single point, 146 runs: from 19 s (30 atoms, 12 k-points) to 55 s (40 atoms, 12 k-points) on 4 vCPUs (Intel Xeon), summing to 87 min.", "r²SCAN DFPT permittivity and Born charges with their ground state (10 atoms, 180 k-points, further k-points of its own for the field's response): 22 s on 16 vCPUs (AMD EPYC).", "phono3py and FourPhonon, phonon Boltzmann transport with three-phonon scattering and randomly sampled four-phonon processes, after a fit of force constants to given forces (10 atoms, 945 three-phonon q-points): 14 min on 16 vCPUs (AMD EPYC).", "Together these used 18 vCPU-hours."]}}